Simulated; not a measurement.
{"formula": "ZrNiSn", "space_group": "F-43m", "property": "point defect", "of": {"defect": "interstitial H"}, "method": {"name": "r²SCAN supercell at one k-point, searched from several starting structures in PBEsol, corrected for its size, and set against HSE06's band edges", "program": "VASP 6.6.1, with our DFT code for the band edges and the permittivity, and pydefect 0.10.1 for the correction", "known_error": "Hydrogen's levels were 0.07 eV from measured ones on average in eight semiconductors; formation energies were 0.5 eV off for Schottky and Frenkel pairs, nearly all in halides, and a like calculation of neutral oxygen vacancies was 0.8 eV off."}, "notes": ["Charges from +1 to −1 were calculated, in a supercell of 48 atoms whose images lie 10.6 Å apart. There, at one mean-value k-point, away from Γ, VASP relaxed eleven defect structures with PBEsol, and then, with r²SCAN, the best at each charge that the defect held. A relaxation stops, often at its first step in the second functional, once it is predicted to gain under 4 meV more in the first or 8 meV in the second, and that gain is counted. One that runs out of steps may have up to 50 meV left. The size correction (after Kumagai and Oba) uses a static permittivity of 25.", "This method can miss carriers that trap themselves on low-spin Co in its oxides, so it may miss one on Ni here, and a shallow level may in truth be deep.", "H₂ is taken as no richer than at 1000 K and 1 bar, and all else is at 0 K.", "Only its likeliest places were calculated, so a lower one may have been missed. Only the nearest neighbours are listed, so longer bonds may be left out.", "The remaining notes are on the crystal's structure and ground state.", "In an intermetallic compound, boride, carbide or silicide of a transition metal, the gap in r²SCAN can be too wide as well as too narrow."], "caution": "The crystal's structure or ground state is in some doubt; see the notes after the results.", "values": {"host_band_gap_eV": 0.58, "stable_charges": [1, 0], "transition_levels": [{"charges": "+1/0", "above_valence_band_eV": 0.57, "below_conduction_band_eV": 0.01, "kind": "shallow donor"}], "formation_energy_with_fermi_level_at_valence_band_top_eV": {"+1": 0.61, "0": 1.18, "-1": 2.43}, "formation_energy_with_fermi_level_in_mid_gap_eV": 0.9, "growth_for_these_energies": {"favours_the_defect": "most", "chemical_potentials_from_elements_at_0_K_eV": {"H": -0.71}, "in_equilibrium_with": ["H₂ gas at 1000 K and 1 bar"]}}, "structure": {"cell": {"a": 6.114}, "sites": [["Zr", "4a", 0, 0, 0], ["Ni", "4c", 0.25, 0.25, 0.25], ["Sn", "4b", 0.5, 0.5, 0.5]], "relaxed_in": "r²SCAN", "starting_structure": "a calculated one from the Materials Project"}, "ground_state": {"method": "r²SCAN", "program": "our DFT code", "energy_above_hull_meV_per_atom": 0, "magnetic_order": "none"}, "notes_on_the_results": {"notes": ["Aligned by the mean electrostatic potential, HSE06's valence-band top lies 0.13 eV below r²SCAN's, and its conduction-band bottom 0.14 eV below r²SCAN's, whose gap is 0.59 eV with the supercell's settings. These values leave out spin–orbit coupling, which hardly changes the ground state's gap. Unless it is said below, a deep level stays put while those edges move, so its depth changes by that edge's shift.", "The level (+1/0) is shallow: no deeper state of its electron was found by a search that began in PBEsol, and a hydrogen-like model with a calculated band mass of 0.59 free-electron masses binds it by roughly 0.013 eV. No negative state was found to be stable in the gap (though the crossing (+1/−1) lies only 0.33 eV inside the conduction band).", "At a charge of +1, it has 1 Ni at 1.56 Å.", "At a charge of −1 it or the atoms near it can rearrange, but the best such structure that was found misses being stable by 0.68 eV where it comes nearest: it has 4 Zr at 2.44 to 2.59 Å and 4 Sn at 2.67 to 2.78 Å.", "The remaining notes are on the crystal's structure and ground state.", "Learned potentials relaxed some other structures of this formula and put them higher, and DFT didn't calculate them, so one may still be lower."]}, "run_times": {"this_property": ["Our DFT code, r²SCAN single point (3 atoms, 6×6×6 k-mesh): 6 s on 4 vCPUs (Intel Xeon Platinum 8259CL).", "Our DFT code, HSE06 single point with band energies (3 atoms, 7×7×7 k-mesh, bands at 2 k-points): 11 s on 16 vCPUs (AMD EPYC).", "Our DFT code, r²SCAN single point with band energies (3 atoms, 7×7×7 k-mesh, bands at 4 k-points): 3 s on 4 vCPUs (AMD EPYC 9R45).", "Our DFT code, r²SCAN DFPT Γ-point phonons, permittivity and Born charges with their ground state (3 atoms, 7×7×7 k-mesh, further k-points of its own for the field's response): 17 s on 4 vCPUs (Intel Xeon Platinum 8488C).", "pydefect, finite-size charge corrections, 11 runs: 2 to 4 s each on 4 vCPUs (Intel Xeon), summing to 33 s.", "Its runs, timed or not, include those on the perfect crystal, and any on an element, but not those behind its hull of competing phases."]}}